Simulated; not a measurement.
{"material": "amorphous Ta₀.₇Zr₀.₃O₂.₃₅ on Ge", "family": "amorphous insulators on silicon, germanium and other cubic channels", "design": {"channel": "Ge", "host": "Ta", "guest": "Zr", "share": 0.3, "nitrogen": 0}, "what": "one cell of amorphous Ta₀.₇Zr₀.₃O₂.₃₅", "formula": "Ta20Zr9O68", "method": "Quenched from the melt with the learned potential PET-MAD, which also gave the vibrations, and relaxed with its cell in r²SCAN (our DFT code). The gap with vibrations is from one snapshot, so its difference from the gap at rest is noisy. A gap is at Γ. It passes over one filled level for every 20 anions, and up to as many empty ones that are spread over fewer than ten atoms. The optical permittivity is from r²SCAN in VASP.", "check_against_measurements": {"summary": "This method failed its check, against internal photoemission from one group on 12 channels and photoemission from seven groups on silicon. Between channels, a change in the insulator's conduction edge over the channel's valence edge was 0.68 eV off (root mean square), where 0.5 was allowed and predicting no change gives 0.70. A change of insulator was 0.69 eV off for electrons, against 0.64, and 0.87 for holes, against 0.92. Without silica, both were about twice as far off as predicting no change. Against internal photoemission, the conduction edges of insulators other than silica lay 0.5 eV too low on silicon, on average, and 0.5 eV too high on germanium. Barriers for holes were 0.7 eV too high on average, and Al₂O₃'s and HfO₂'s on silicon 0.9 to 2.3 eV too high. Nine of the alloy channels weren't compared, SiGe among them. The channel's gap, which the barrier for electrons subtracts, is unchecked, as are the density, the permittivity and the bonds.", "properties": {}}, "caveats": ["By our own rule, a cell is partly crystallised if its cations' strongest Bragg peak is over half a perfect crystal's. Glassy ones have 0.15 to 0.4 of it, and some lie between.", "The hybrid's gaps of these glasses can miss those of real films by about 2 eV either way. Silica's is 9.9 eV against a measured 8.9 (Afanas'ev and Stesmans, 2000)."], "quench_ps": 14.1, "partly_crystallised": false, "density_g_cm3": 6.61, "optical_permittivity_zz": 4.074, "gap_ev": {"r2scan": 4.057, "hse06": 5.143, "dielectric_dependent_pbe0": 5.871, "dielectric_dependent_pbe0_with_vibrations": 5.22}, "cations": {"Ta": {"anions_around": 5.45, "median_bond_angstrom": 1.965}, "Zr": {"anions_around": 6.444, "median_bond_angstrom": 2.114}}, "largest_force_left_ev_angstrom": 0.024, "structure_from_learned_potential": {"lattice_angstrom": [[11.245, 0.0, 0.0], [0.0, 11.245, 0.0], [0.0, 0.0, 11.245]], "sites_fractional": [["O", 0.5387, 0.7816, 0.0787], ["O", 0.8114, 0.9177, 0.4337], ["O", 0.0282, 0.4807, 0.2953], ["O", 0.1989, 0.154, 0.8833], ["Ta", 0.4215, 0.4183, 0.2459], ["O", 0.4162, 0.0296, 0.2858], ["O", 0.9862, 0.0592, 0.4864], ["Ta", 0.0243, 0.3423, 0.3818], ["Ta", 0.2388, 0.6723, 0.1964], ["O", 0.1154, 0.9376, 0.9843], ["O", 0.9033, 0.5758, 0.8074], ["Ta", 0.2576, 0.8743, 0.9155], ["O", 0.7144, 0.883, 0.9373], ["O", 0.2267, 0.1284, 0.6129], ["O", 0.4977, 0.3454, 0.5698], ["Ta", 0.686, 0.8471, 0.6073], ["O", 0.7456, 0.6457, 0.2545], ["O", 0.6994, 0.3682, 0.9243], ["Ta", 0.7241, 0.3258, 0.2454], ["O", 0.2898, 0.3628, 0.9235], ["O", 0.6976, 0.3658, 0.407], ["O", 0.0597, 0.2914, 0.7348], ["Zr", 0.3252, 0.2606, 0.5158], ["O", 0.1943, 0.9444, 0.4642], ["Zr", 0.8748, 0.9436, 0.8528], ["Ta", 0.2701, 0.5204, 0.9092], ["O", 0.7321, 0.0992, 0.91], ["O", 0.8274, 0.432, 0.1856], ["Ta", 0.6258, 0.2244, 0.8815], ["O", 0.6608, 0.1001, 0.3606], ["O", 0.82, 0.8853, 0.6917], ["O", 0.43, 0.6169, 0.5323], ["O", 0.7877, 0.1848, 0.5512], ["Ta", 0.1424, 0.7005, 0.5271], ["Ta", 0.1209, 0.1396, 0.7452], ["Zr", 0.3069, 0.1943, 0.0191], ["O", 0.3116, 0.5724, 0.059], ["O", 0.337, 0.0057, 0.0222], ["Ta", 0.7272, 0.0301, 0.0791], ["O", 0.6192, 0.9878, 0.5667], ["O", 0.8149, 0.4051, 0.6905], ["Zr", 0.9149, 0.5962, 0.2051], ["Zr", 0.9937, 0.4503, 0.6992], ["Ta", 0.8398, 0.097, 0.4233], ["Zr", 0.0277, 0.908, 0.3808], ["O", 0.9045, 0.0133, 0.0269], ["O", 0.576, 0.859, 0.3185], ["O", 0.9416, 0.03, 0.2643], ["O", 0.3734, 0.7604, 0.2842], ["O", 0.098, 0.5674, 0.6127], ["O", 0.014, 0.796, 0.5338], ["O", 0.6627, 0.7324, 0.4729], ["O", 0.2921, 0.5293, 0.2718], ["O", 0.2615, 0.7771, 0.6112], ["O", 0.6077, 0.4934, 0.6923], ["Zr", 0.6853, 0.3302, 0.584], ["Ta", 0.4395, 0.492, 0.6415], ["O", 0.1597, 0.7, 0.3586], ["O", 0.3861, 0.5542, 0.7911], ["Zr", 0.4276, 0.9048, 0.152], ["O", 0.4765, 0.2038, 0.9422], ["O", 0.2946, 0.4036, 0.6204], ["O", 0.8831, 0.6114, 0.0308], ["O", 0.1008, 0.5083, 0.8694], ["O", 0.9865, 0.0492, 0.7657], ["O", 0.6173, 0.2251, 0.7219], ["O", 0.5796, 0.3804, 0.1838], ["O", 0.5994, 0.7872, 0.731], ["O", 0.0846, 0.6524, 0.1121], ["O", 0.9727, 0.3916, 0.5241], ["O", 0.1865, 0.7149, 0.8944], ["O", 0.8907, 0.2446, 0.3325], ["O", 0.2437, 0.952, 0.7555], ["O", 0.4197, 0.8281, 0.8791], ["O", 0.1288, 0.9103, 0.2286], ["O", 0.5141, 0.5715, 0.317], ["Ta", 0.5248, 0.0123, 0.4091], ["Ta", 0.4923, 0.7092, 0.398], ["O", 0.1451, 0.1524, 0.12], ["O", 0.6282, 0.6244, 0.9097], ["O", 0.3448, 0.3177, 0.1427], ["Ta", 0.0144, 0.6513, 0.9337], ["O", 0.2878, 0.7977, 0.0865], ["Ta", 0.7553, 0.7993, 0.312], ["Ta", 0.579, 0.7816, 0.9187], ["O", 0.5668, 0.0154, 0.0918], ["Ta", 0.0532, 0.0177, 0.1251], ["O", 0.7423, 0.1826, 0.1476], ["O", 0.4349, 0.8683, 0.4983], ["O", 0.7596, 0.8965, 0.1794], ["O", 0.962, 0.7942, 0.8762], ["Ta", 0.3007, 0.949, 0.5823], ["O", 0.9271, 0.7628, 0.3003], ["O", 0.4131, 0.0901, 0.5193], ["O", 0.1743, 0.2809, 0.4123], ["Zr", 0.7323, 0.5107, 0.8272], ["O", 0.4131, 0.3155, 0.3689]]}, "structure_after_r2scan": {"lattice_angstrom": [[11.231, -0.096, -0.091], [-0.096, 11.16, -0.25], [-0.091, -0.25, 11.087]], "sites_fractional": [["O", 0.5283, 0.7783, 0.0589], ["O", 0.8207, 0.909, 0.4309], ["O", 0.0292, 0.4764, 0.2792], ["O", 0.1747, 0.1744, 0.8915], ["Ta", 0.406, 0.4298, 0.2527], ["O", 0.4203, 0.0348, 0.2815], ["O", 0.998, 0.05, 0.5089], ["Ta", 0.0118, 0.3562, 0.3871], ["Ta", 0.2227, 0.6893, 0.184], ["O", 0.1058, 0.9397, 0.9669], ["O", 0.9204, 0.5884, 0.7833], ["Ta", 0.2551, 0.8764, 0.9001], ["O", 0.7078, 0.8887, 0.9299], ["O", 0.238, 0.1332, 0.6168], ["O", 0.4992, 0.3534, 0.5801], ["Ta", 0.6966, 0.8428, 0.5974], ["O", 0.7363, 0.6512, 0.2017], ["O", 0.6824, 0.3753, 0.9423], ["Ta", 0.7061, 0.305, 0.2759], ["O", 0.3231, 0.3532, 0.9119], ["O", 0.6935, 0.3604, 0.4369], ["O", 0.0656, 0.2807, 0.6993], ["Zr", 0.3206, 0.2825, 0.5428], ["O", 0.1998, 0.9464, 0.4524], ["Zr", 0.8836, 0.935, 0.8626], ["Ta", 0.2839, 0.5032, 0.8816], ["O", 0.7368, 0.1044, 0.9132], ["O", 0.8076, 0.4221, 0.2246], ["Ta", 0.6231, 0.2242, 0.8942], ["O", 0.6604, 0.1228, 0.3636], ["O", 0.827, 0.8662, 0.6979], ["O", 0.4434, 0.6237, 0.5293], ["O", 0.7996, 0.1802, 0.5692], ["Ta", 0.1514, 0.6999, 0.5323], ["Ta", 0.1161, 0.131, 0.7429], ["Zr", 0.3049, 0.1943, 0.0184], ["O", 0.2792, 0.575, 0.0318], ["O", 0.332, 0.0055, 0.0139], ["Ta", 0.7253, 0.0294, 0.0763], ["O", 0.6368, 0.9865, 0.5576], ["O", 0.8277, 0.3825, 0.7287], ["Zr", 0.9019, 0.5731, 0.1871], ["Zr", 0.0001, 0.4446, 0.688], ["Ta", 0.8569, 0.0884, 0.4427], ["Zr", 0.0297, 0.8827, 0.3794], ["O", 0.9057, 0.0168, 0.0379], ["O", 0.5759, 0.861, 0.3114], ["O", 0.9647, 0.017, 0.2771], ["O", 0.3656, 0.7724, 0.2752], ["O", 0.1167, 0.558, 0.6025], ["O", 0.0224, 0.7939, 0.5454], ["O", 0.6645, 0.7278, 0.4553], ["O", 0.2831, 0.5498, 0.2526], ["O", 0.2722, 0.7899, 0.6117], ["O", 0.6335, 0.4986, 0.6968], ["Zr", 0.6906, 0.3237, 0.6103], ["Ta", 0.4685, 0.5113, 0.6511], ["O", 0.154, 0.7086, 0.3616], ["O", 0.4207, 0.5783, 0.8056], ["Zr", 0.4261, 0.905, 0.1443], ["O", 0.4793, 0.1916, 0.9613], ["O", 0.3122, 0.4236, 0.665], ["O", 0.8892, 0.5425, 0.0028], ["O", 0.1123, 0.4938, 0.8496], ["O", 0.9763, 0.0494, 0.7698], ["O", 0.6035, 0.2197, 0.7315], ["O", 0.5612, 0.3566, 0.2167], ["O", 0.5961, 0.7866, 0.7113], ["O", 0.0667, 0.6489, 0.1022], ["O", 0.9349, 0.4281, 0.5135], ["O", 0.1668, 0.7246, 0.8659], ["O", 0.8939, 0.2323, 0.3474], ["O", 0.23, 0.9684, 0.7503], ["O", 0.4136, 0.8346, 0.857], ["O", 0.1244, 0.8702, 0.2116], ["O", 0.5069, 0.5837, 0.2979], ["Ta", 0.5289, 0.0248, 0.4085], ["Ta", 0.4863, 0.7202, 0.3914], ["O", 0.1571, 0.1337, 0.1342], ["O", 0.6526, 0.6368, 0.8998], ["O", 0.3274, 0.323, 0.1469], ["Ta", 0.0231, 0.6422, 0.9229], ["O", 0.2843, 0.7968, 0.0656], ["Ta", 0.7508, 0.79, 0.297], ["Ta", 0.5757, 0.7812, 0.8999], ["O", 0.5656, 0.0108, 0.0923], ["Ta", 0.0588, 0.0028, 0.1262], ["O", 0.7403, 0.1826, 0.1489], ["O", 0.4384, 0.8812, 0.4923], ["O", 0.7651, 0.9044, 0.1829], ["O", 0.9357, 0.7796, 0.9244], ["Ta", 0.3034, 0.9623, 0.5752], ["O", 0.9184, 0.7378, 0.3023], ["O", 0.4212, 0.1066, 0.5171], ["O", 0.1542, 0.3079, 0.4518], ["Zr", 0.7628, 0.5085, 0.8567], ["O", 0.3737, 0.3588, 0.3907]]}, "run_times": ["r²SCAN and HSE06 on the channel's crystal in our DFT code (8 atoms): 44 s on 16 vCPUs (Intel Xeon).", "melt, quench and vibrations of the glass with PET-MAD, 6 runs (97 atoms): 1,960 to 2,048 s each on 4 vCPUs (AMD EPYC).", "r²SCAN relaxation of the glass in our DFT code, 6 runs (97 atoms): 258 to 1,275 s each on 16 vCPUs (AMD EPYC, Intel Xeon).", "levels of the glass in our DFT code, once with HSE06 and twice with dielectric-dependent PBE0, 6 runs (97 atoms): 197 to 772 s each on 16 vCPUs (AMD EPYC, Intel Xeon).", "melt and quench of the insulator on the channel with PET-MAD, 10 runs (228 atoms): 1,030 to 2,503 s each on 16 vCPUs (AMD EPYC).", "r²SCAN relaxation of the stack in our DFT code, 10 runs (228 atoms): 184 to 448 s each on 16 vCPUs (AMD EPYC, Intel Xeon)."]}